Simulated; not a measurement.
{"formula": "CrFe2Ni", "space_group": "Cmm2", "property": "magnetic ground state among collinear orders", "method": {"name": "r²SCAN", "program": "dft", "known_error": "On metals of V to Ni other than oxides and halides in our tests, it told rightly whether a magnet has a net moment or is an antiferromagnet in 82 of 96, made strong magnets' net moments 14% too large on average, and gave moments to 13 of 22 that have no magnetic order. Its competing phases and elements may have used any of our builds. Put on one zero, their energies agreed within 0.13 meV per atom in nine of ten, but about one magnetic run in fifty ended in another state."}, "notes": ["The moments are spins alone, and a site's is that within a sphere whose radius is about 0.4 of its atom's shortest bond.", "A label such as Fe1 counts that element's sites, in the structure's order.", "Moments that are too large can reverse the polarisation's sign, as they do in iron.", "r²SCAN puts the magnetic metals Cr, Fe and Co too low in energy beside many of their compounds, so one that has been made can seem unstable, most of all where that element is among its competing phases.", "In our tests r²SCAN made most magnetic metals' net moments too large, a few by over half. A weak moment can be several times too large, and even a large one may not be real."], "caution": "Some of these results are doubtful; see the notes after them.", "structure": {"cell": {"a": 3.014, "b": 3.829, "c": 7.829}, "sites": [["Cr", "2a", 0, 0, 0], ["Fe", "2a", 0, 0, 0.488], ["Fe", "2b", 0, 0.5, 0.743], ["Ni", "2b", 0, 0.5, 0.2421]], "relaxed_in": "r²SCAN", "starting_structure": "a calculated one from the Alexandria database"}, "values": {"magnetic_order": "ferrimagnetic", "kind_of_order_is_decided_in_this_method": true, "net_moment_μB_per_formula_unit": 5.32, "magnetisation_T": 1.37, "site_moments_μB": {"Cr": -0.3, "Fe1": 2.83, "Fe2": 2.66, "Ni": 0.48}, "spin_polarisation_at_fermi_level_percent": -16, "list_of_orders": [{"order": "parallel spins on Fe1 and Fe2 with Cr opposed", "energy_meV_per_magnetic_atom": 0}, {"order": "spins opposed in none of the Cr–Cr pairs at 2.44 Å, none of the Fe1–Fe2 pairs at 2.50 Å, all of the Cr–Fe2 pairs at 2.51 Å, none of the Cr–Fe1 pairs at 3.82 Å and all of the Fe1–Fe2 pairs at 6.02 Å", "energy_meV_per_magnetic_atom": 12.9}, {"order": "spins opposed in all of the Fe1–Fe2 pairs at 2.50 Å and all at 6.02 Å (0.1 μB on Cr)", "energy_meV_per_magnetic_atom": 186}, {"order": "spins opposed in all of the Cr–Cr pairs at 2.44 Å, none of the Fe1–Fe2 pairs at 2.50 Å, all of the Cr–Fe2 pairs at 2.51 Å, none of the Cr–Fe1 pairs at 3.82 Å and all of the Fe1–Fe2 pairs at 6.02 Å (2.1 μB on Cr)", "energy_meV_per_magnetic_atom": 250}]}, "ground_state": {"method": "r²SCAN", "program": "dft", "energy_above_hull_meV_per_atom": 189}, "notes_on_the_results": {"notes": ["By their coarse meshes of k-points, the list's energies can be several meV off.", "The polarisation is averaged over about 0.1 eV, and is negative since it favours the minority spin.", "Another structure of this formula, one from Alexandria in space group I4/mmm, lies 99 meV per atom below the crystal.", "This is the lowest state found from 27 collinear starts. The list's distances and energies, per Fe, are from rougher runs with fewer k-points, on the structure relaxed from parallel spins. With the two compared states relaxed and with the full k-points, the best other state whose large spins aren't parallel lies 11.1 meV per Fe higher. The list leaves out further states, from +190 up."]}}